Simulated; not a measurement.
{"formula": "Hf3ZrCo2", "space_group": "Fmm2", "property": "magnetocrystalline anisotropy and orbital moments", "method": {"name": "r²SCAN with spin–orbit coupling, in the projected form, by second variation, summed by tetrahedra, without the spins' canting", "program": "dft", "known_error": "On 20 ferromagnetic metals in our tests, given their measured structures and orders, it had the measured easy direction for 16 and the anisotropy constant within a factor of two for 10, but another order can reverse its sign. r²SCAN has no unique form for spins that can tilt. On 60 random magnets with small cells, in the DFT code but with smearing, older PAW data and coarser k-meshes, the spin–orbit part in its multicollinear form, which we trust less, differed from the projected form's by a median of 21%, and had the other sign for 6."}, "notes": ["With so heavy an element, second variation can be a third off a self-consistent result.", "The anisotropy is for 0 K, and includes the dipolar energy. We haven't tested the orbital moments against measurements.", "The remaining notes are on the crystal's structure and ground state.", "r²SCAN puts the magnetic metals Cr, Fe and Co too low in energy beside many of their compounds, so one that has been made can seem unstable, most of all where that element is among its competing phases.", "r²SCAN can give a metal moments that are too large, or that the real one lacks, and can choose the wrong order."], "structure": {"cell": {"a": 5.549, "b": 8.88, "c": 8.816}, "sites": [["Hf", "4a", 0, 0, 0], ["Hf", "8c", 0, 0.1761, 0.3245], ["Zr", "4a", 0, 0, 0.6495], ["Co", "8b", 0.25, 0.25, 0.0736]], "relaxed_in": "r²SCAN", "starting_structure": "a calculated one from the Open Quantum Materials Database"}, "values": {"anisotropy_constant_MJ_per_m3": 0.28, "anisotropy_energy_meV_per_magnetic_atom": 0.094, "easy_axis": "b", "hard_axis": "c", "direction_is_clear_of_the_k_point_error": true, "orbital_moments_μB": {"spins along b": {"Co": 0.042}, "spins along a": {"Co": 0.055}}}, "ground_state": {"method": "r²SCAN", "program": "dft", "energy_above_hull_meV_per_atom": 84, "magnetic_order": "antiferromagnetic"}, "notes_on_the_results": {"notes": ["In the calculated order, spins are opposed in all of the Co–Co pairs at 2.77 Å. The real crystal's pattern can be another.", "Spin–orbit coupling is added to the collinear state by second variation. In r²SCAN the spin moments within atomic spheres are Co ±0.83 μB.", "The easiest direction is b. Spins along a cost 0.094 meV per magnetic atom more, and along c, the hardest, 0.195. The barrier between the first two is K = 0.279 MJ/m³, to within about 0.040 from the k-points and how they are summed.", "In meV per magnetic atom, the energy along a less that along b is made of +0.072 from spin–orbit coupling in second variation with smearing, +0.020 from removing the smearing and +0.003 from the dipolar fields between the atoms (without a sample's shape). Half the change in each element's spin–orbit energy is Hf −0.024, Zr +0.022, Co +0.051. That splits what two elements cause together equally between them, and would add up to the first part if second order were exact.", "Orbital moments are means over a site's atoms, projected on orthogonalised (Löwdin) atomic orbitals, in second variation, and positive where parallel to the atom's spin.", "The dipolar part is summed over the spin density of the run without spin–orbit coupling. It leaves out each atom's field on itself, taking an atom to be all the points that lie nearest to it. With touching spheres as the atoms, it would be +0.002 meV per magnetic atom, in place of +0.003.", "In its projected form, r²SCAN sees the spin density only along the direction that is being tested, so a tilt of the spins away from that direction has no exchange field. Symmetry lets the spins cant when they lie along some of these directions. The projected form leaves out the energy of that canting, which can exceed the whole anisotropy, and reverse its sign.", "The finest k-mesh has 1,440 points. The directions' energies are summed on it by tetrahedra, which have no smearing but converge more slowly with the k-mesh. The density, the spin and orbital moments and the elements' shares have a Gaussian smearing of 0.1 eV. The PAW data and the cutoff, of 561 eV, are the defaults of the DFT code.", "The remaining notes are on the crystal's structure and ground state.", "Another structure of this formula, one from Alexandria in space group Pmc2_1, lies 15 meV per atom below the crystal."]}, "run_times": {"this_property": ["r²SCAN single point (12 atoms, 180 k-points, spin-polarised): 52 s on 8 vCPUs (Intel Xeon).", "NumPy and SciPy, dipolar sum over the spin density: 4 s on 8 vCPUs (Intel Xeon).", "r²SCAN single point with force-theorem magnetic anisotropy, continued from the converged state (12 atoms, 180 k-points, 1,440-point k-mesh for the non-self-consistent bands, spin-polarised): 8.9 min on 8 vCPUs (Intel Xeon).", "Together these used 78 vCPU-minutes."]}}